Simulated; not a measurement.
{"formula": "RbGe3P3", "space_group": "Pmc2_1", "property": "spin–orbit splittings at the band edges", "method": {"name": "r²SCAN with spin–orbit coupling", "program": "dft", "known_error": "In our tests on 11 semiconductors with no atom heavier than tellurium, r²SCAN's split-off energies were typically 5% under the measured ones (in Carrier and Wei, arXiv:cond-mat/0403409), while its gaps are usually too narrow, and its spin splittings have had only one test against measurement (Sakano et al., arXiv:1205.3005)."}, "notes": ["The bands, and so the gap, were made self-consistent with spin–orbit coupling, with no atom moved.", "Coordinates of k are in the reciprocal axes of the conventional cell.", "The remaining notes are on the crystal's structure and ground state.", "The gap in r²SCAN+rVV10 is typically 20 to 30% too narrow, by our tests."], "caution": "The crystal's structure or ground state is in some doubt; see the notes after the results.", "values": {"r²SCAN_gap_without_the_coupling_eV": 1.35, "r²SCAN_gap_with_the_coupling_eV": 1.35, "valence_top_at": "near k = (0, 0, 0.42)", "conduction_bottom_at": "zone-boundary point k = (0.5, 0, 0)", "valence_spin_splitting_meV": 0, "conduction_spin_splitting_meV": 0, "conduction_spin_splitting_coefficient_α_eV_Å": "under 0.05"}, "structure": {"cell": {"a": 3.645, "b": 9.448, "c": 10.703}, "sites": [["Rb", "2a", 0, 0.112, 0], ["Ge", "2a", 0, 0.2477, 0.3007], ["Ge", "2a", 0, 0.5061, 0.3624], ["Ge", "2b", 0.5, 0.3474, 0.5911], ["P", "2a", 0, 0.3017, 0.7217], ["P", "2b", 0.5, 0.1804, 0.4331], ["P", "2b", 0.5, 0.4311, 0.9942]], "relaxed_in": "r²SCAN+rVV10", "starting_structure": "a calculated one, made by putting other elements into a structure from the Materials Project or the Crystallography Open Database and relaxing it with the learned potential PET-OMat"}, "ground_state": {"method": "r²SCAN+rVV10", "program": "dft", "energy_above_hull_meV_per_atom": 16, "magnetic_order": "none"}, "notes_on_the_results": {"notes": ["Without the coupling, neither edge is a threefold level that lies clear of the other bands, so no split-off energy is given.", "Spins at the valence edge: the band's two branches lie within 1 meV of each other. The edge lies 0.049 Å⁻¹ from the zone-boundary point k = (0, 0, 0.5), where time reversal makes them meet, and 28 meV higher than the band there. That is more than the splitting, so the edge has been moved by something else, and no linear coefficient describes it.", "Spins at the conduction edge: the band's two branches lie within 1 meV of each other. Near the zone-boundary point k = (0.5, 0, 0) they have no splitting that is linear in k, or one with a coefficient under 0.05 eV Å. The fit gives about 0.027, which is too small to be resolved here.", "The remaining notes are on the crystal's structure and ground state.", "The crystal lies 16 meV per atom above another structure of this formula, one built by analogy with a form of RbGe₃As₃, in space group Pnma."]}, "run_times": {"this_property": ["r²SCAN single point, 2 runs (14 atoms): 32 s (32 k-points) and 44 s (108 k-points) on 4 vCPUs (Intel Xeon).", "r²SCAN single point with band energies (14 atoms, 32 k-points, bands at 68 k-points): 27 s on 16 vCPUs (Intel Xeon).", "r²SCAN single point with band energies, 2 runs (14 atoms, 32 k-points): 20 s (bands at 7 k-points) and 53 s (bands at 16 k-points) on 4 vCPUs (Intel Xeon).", "r²SCAN+SOC single point with band energies (14 atoms, 32 k-points, with a search for the band edges over many further k-points): 2.1 min on 16 vCPUs (Intel Xeon).", "Together these used 50 vCPU-minutes."]}}